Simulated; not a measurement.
{"material": "amorphous Ti₀.₆La₀.₄O₁.₁N₀.₄₇ on GaN", "family": "amorphous insulators on GaN and silicon carbide", "design": {"channel": "GaN", "host": "Ti", "guest": "La", "share": 0.4, "nitrogen": 0.3}, "what": "one periodic stack of amorphous Ti₀.₆La₀.₄O₁.₁N₀.₄₇ and GaN(0001), with two interfaces", "formula": "Ga120La17Ti26H18N143O52", "method": "Quenched from the melt with the learned potential PET-MAD, and partly relaxed in r²SCAN with the channel's inner planes held. The barriers use this stack's line-up, HSE06 edges for the channel, and dielectric-dependent PBE0 edges for the vibrating glass. The channel is two mirrored halves, whose backs are capped with hydrogen and face each other across a gap.", "check_against_measurements": {"summary": "Barriers for holes were compared with 18 photoemission values from three groups, mostly of simple oxides on GaN. A change of insulator within one group's values was 0.63 eV off, against 1.03 eV for predicting no change, but among the metal oxides alone it was hardly better than predicting no change. Barriers for electrons failed the same check (1.6 eV off, no better than no change), and oxynitrides, the interface's own dipole and the other properties are unchecked.", "properties": {"barrier for holes": {"bar": "missed, with an error in a change of 0.63 eV, where 0.5 was allowed and predicting no change gives 1.03", "least_change_taken_as_resolved": "0.65 eV"}}, "failed": {"barrier for electrons": "an error in a change of 1.63 eV, against a bar of 0.50 and 1.60 for predicting no change"}}, "known_limit": "Against 12 measured cases on GaN and SiC, ten of this method's conduction edges were within about 0.8 eV, as often high as low. MgO's was about 3 eV too low, and that of an oxide of Al and Ti 1.5 eV too high. So a change in the barrier for electrons between insulators was no better than predicting none.", "caveats": ["By our own rule, a cell is partly crystallised if its cations' strongest Bragg peak is over half a perfect crystal's. Glassy ones have 0.15 to 0.4 of it, and some lie between.", "The hybrid's gaps of these glasses can miss those of real films by about 2 eV either way. Silica's is 9.9 eV against a measured 8.9 (Afanas'ev and Stesmans, 2000), and MgO's barriers on GaN are 2.3 eV for holes and 0.1 for electrons, against a measured 1.2 and 2.8 (Supardan and colleagues, 2019)."], "against_photoemission": "This very pair wasn't compared. In the check's TiO₂ on GaN, the insulator's conduction edge over the channel's valence edge is 0.53 eV above one group's measured value, and the barrier for holes is 0.34 eV above one group's measured value. Nitrogen moves the valence edge, and this design may miss by another amount.", "quench_ps": 13.8, "partly_crystallised": false, "strongest_bragg_peak_of_the_cations": 0.251, "barriers_ev": {"electrons": 0.666, "holes": -0.096}, "r2scan_gap_at_one_k_point_ev": 2.019, "largest_force_left_ev_angstrom": 0.101, "structure_from_learned_potential": {"lattice_angstrom": [[9.567, 5.524, 0.0], [-9.567, 5.524, 0.0], [0.0, 0.0, 46.628]], "sites_fractional": [["Ga", 0.0015, 0.5023, 0.601], ["Ga", 0.1645, 0.8356, 0.603], ["Ga", 0.0014, 0.9989, 0.6052], ["Ga", 0.1659, 0.3311, 0.6014], ["Ga", 0.3354, 0.6687, 0.6001], ["Ga", 0.3353, 0.1695, 0.5985], ["Ga", 0.5002, 0.5013, 0.5996], ["Ga", 0.6657, 0.8335, 0.6015], ["Ga", 0.4991, 0.0006, 0.6015], ["Ga", 0.6656, 0.3326, 0.6032], ["Ga", 0.828, 0.6639, 0.6012], ["Ga", 0.831, 0.1632, 0.6039], ["N", 0.1674, 0.6697, 0.5879], ["N", 0.3329, 0.9997, 0.5878], ["N", 0.1646, 0.1642, 0.5876], ["N", 0.3312, 0.4992, 0.5876], ["N", 0.5003, 0.8362, 0.5873], ["N", 0.5035, 0.3358, 0.5873], ["N", 0.6643, 0.6681, 0.5869], ["N", 0.8362, 0.0005, 0.5894], ["N", 0.668, 0.168, 0.5888], ["N", 0.8318, 0.4975, 0.5886], ["N", 0.9966, 0.8316, 0.5887], ["N", 0.9975, 0.3312, 0.5895], ["Ga", 0.1668, 0.6676, 0.546], ["Ga", 0.3332, 0.999, 0.5458], ["Ga", 0.1653, 0.1655, 0.5459], ["Ga", 0.3328, 0.4997, 0.5456], ["Ga", 0.5004, 0.834, 0.5457], ["Ga", 0.5013, 0.3338, 0.5455], ["Ga", 0.6667, 0.6674, 0.5455], ["Ga", 0.8346, 0.0004, 0.5469], ["Ga", 0.6673, 0.1671, 0.5465], ["Ga", 0.8328, 0.4995, 0.5463], ["Ga", 0.9998, 0.8337, 0.5467], ["Ga", 0.9992, 0.3325, 0.5466], ["N", 0.0, 0.5, 0.5323], ["N", 0.1667, 0.8333, 0.5323], ["N", 0.0, 0.0, 0.5323], ["N", 0.1667, 0.3333, 0.5323], ["N", 0.3333, 0.6667, 0.5323], ["N", 0.3333, 0.1667, 0.5323], ["N", 0.5, 0.5, 0.5323], ["N", 0.6667, 0.8333, 0.5323], ["N", 0.5, 0.0, 0.5323], ["N", 0.6667, 0.3333, 0.5323], ["N", 0.8333, 0.6667, 0.5323], ["N", 0.8333, 0.1667, 0.5323], ["Ga", 0.0, 0.5, 0.4903], ["Ga", 0.1667, 0.8333, 0.4903], ["Ga", 0.0, 0.0, 0.4903], ["Ga", 0.1667, 0.3333, 0.4903], ["Ga", 0.3333, 0.6667, 0.4903], ["Ga", 0.3333, 0.1667, 0.4903], ["Ga", 0.5, 0.5, 0.4903], ["Ga", 0.6667, 0.8333, 0.4903], ["Ga", 0.5, 0.0, 0.4903], ["Ga", 0.6667, 0.3333, 0.4903], ["Ga", 0.8333, 0.6667, 0.4903], ["Ga", 0.8333, 0.1667, 0.4903], ["N", 0.1667, 0.6667, 0.4766], ["N", 0.3333, 1.0, 0.4766], ["N", 0.1667, 0.1667, 0.4766], ["N", 0.3333, 0.5, 0.4766], ["N", 0.5, 0.8333, 0.4766], ["N", 0.5, 0.3333, 0.4766], ["N", 0.6667, 0.6667, 0.4766], ["N", 0.8333, 1.0, 0.4766], ["N", 0.6667, 0.1667, 0.4766], ["N", 0.8333, 0.5, 0.4766], ["N", 0.0, 0.8333, 0.4766], ["N", 1.0, 0.3333, 0.4766], ["Ga", 0.1667, 0.6667, 0.4346], ["Ga", 0.3333, 1.0, 0.4346], ["Ga", 0.1667, 0.1667, 0.4346], ["Ga", 0.3333, 0.5, 0.4346], ["Ga", 0.5, 0.8333, 0.4346], ["Ga", 0.5, 0.3333, 0.4346], ["Ga", 0.6667, 0.6667, 0.4346], ["Ga", 0.8333, 1.0, 0.4346], ["Ga", 0.6667, 0.1667, 0.4346], ["Ga", 0.8333, 0.5, 0.4346], ["Ga", 0.0, 0.8333, 0.4346], ["Ga", 1.0, 0.3333, 0.4346], ["N", 0.0, 0.5, 0.4209], ["N", 0.1667, 0.8333, 0.4209], ["N", 0.0, 0.0, 0.4209], ["N", 0.1667, 0.3333, 0.4209], ["N", 0.3333, 0.6667, 0.4209], ["N", 0.3333, 0.1667, 0.4209], ["N", 0.5, 0.5, 0.4209], ["N", 0.6667, 0.8333, 0.4209], ["N", 0.5, 0.0, 0.4209], ["N", 0.6667, 0.3333, 0.4209], ["N", 0.8333, 0.6667, 0.4209], ["N", 0.8333, 0.1667, 0.4209], ["Ga", 0.0, 0.5, 0.3789], ["Ga", 0.1667, 0.8333, 0.3789], ["Ga", 0.0, 0.0, 0.3789], ["Ga", 0.1667, 0.3333, 0.3789], ["Ga", 0.3333, 0.6667, 0.3789], ["Ga", 0.3333, 0.1667, 0.3789], ["Ga", 0.5, 0.5, 0.3789], ["Ga", 0.6667, 0.8333, 0.3789], ["Ga", 0.5, 0.0, 0.3789], ["Ga", 0.6667, 0.3333, 0.3789], ["Ga", 0.8333, 0.6667, 0.3789], ["Ga", 0.8333, 0.1667, 0.3789], ["N", 0.1667, 0.6667, 0.3652], ["N", 0.3333, 1.0, 0.3652], ["N", 0.1667, 0.1667, 0.3652], ["N", 0.3333, 0.5, 0.3652], ["N", 0.5, 0.8333, 0.3652], ["N", 0.5, 0.3333, 0.3652], ["N", 0.6667, 0.6667, 0.3652], ["N", 0.8333, 1.0, 0.3652], ["N", 0.6667, 0.1667, 0.3652], ["N", 0.8333, 0.5, 0.3652], ["N", 0.0, 0.8333, 0.3652], ["N", 1.0, 0.3333, 0.3652], ["H", 0.3333, 1.0, 0.3433], ["H", 0.1667, 0.1667, 0.3433], ["H", 0.3333, 0.5, 0.3433], ["H", 0.5, 0.8333, 0.3433], ["H", 0.6667, 0.6667, 0.3433], ["H", 0.6667, 0.1667, 0.3433], ["H", 0.8333, 0.5, 0.3433], ["H", 0.0, 0.8333, 0.3433], ["H", 1.0, 0.3333, 0.3433], ["Ga", 0.0029, 0.5056, 0.0014], ["Ga", 0.1653, 0.8398, 0.9986], ["Ga", 0.996, 0.0048, 0.0008], ["Ga", 0.1635, 0.3336, 0.0001], ["Ga", 0.3314, 0.6633, 0.0013], ["Ga", 0.3312, 0.1662, 0.0001], ["Ga", 0.4983, 0.5023, 0.0014], ["Ga", 0.6742, 0.8383, 0.0013], ["Ga", 0.4983, 0.0026, 0.0012], ["Ga", 0.6724, 0.3369, 0.0001], ["Ga", 0.8346, 0.6708, 0.9982], ["Ga", 0.8342, 0.1739, 0.9982], ["N", 0.1697, 0.6747, 0.0131], ["N", 0.3313, 0.0017, 0.0137], ["N", 0.1678, 0.1687, 0.0138], ["N", 0.3309, 0.4982, 0.0146], ["N", 0.5004, 0.8338, 0.0135], ["N", 0.5009, 0.3329, 0.0127], ["N", 0.6677, 0.6667, 0.0136], ["N", 0.8337, 0.009, 0.0147], ["N", 0.666, 0.1684, 0.0133], ["N", 0.8343, 0.5049, 0.0135], ["N", 0.9988, 0.8374, 0.0134], ["N", 0.0004, 0.3381, 0.0144], ["Ga", 0.1673, 0.6682, 0.0556], ["Ga", 0.3326, 0.9999, 0.0558], ["Ga", 0.1669, 0.167, 0.0558], ["Ga", 0.3327, 0.4993, 0.0562], ["Ga", 0.5003, 0.8333, 0.0557], ["Ga", 0.5002, 0.3328, 0.0555], ["Ga", 0.6675, 0.6667, 0.0557], ["Ga", 0.8337, 0.0018, 0.056], ["Ga", 0.6674, 0.167, 0.0555], ["Ga", 0.8333, 0.501, 0.0556], ["Ga", 0.9998, 0.8336, 0.0554], ["Ga", 0.9999, 0.3334, 0.0558], ["N", 0.0, 0.5, 0.0694], ["N", 0.1667, 0.8333, 0.0694], ["N", 0.0, 0.0, 0.0694], ["N", 0.1667, 0.3333, 0.0694], ["N", 0.3333, 0.6667, 0.0694], ["N", 0.3333, 0.1667, 0.0694], ["N", 0.5, 0.5, 0.0694], ["N", 0.6667, 0.8333, 0.0694], ["N", 0.5, 0.0, 0.0694], ["N", 0.6667, 0.3333, 0.0694], ["N", 0.8333, 0.6667, 0.0694], ["N", 0.8333, 0.1667, 0.0694], ["Ga", 0.0, 0.5, 0.1114], ["Ga", 0.1667, 0.8333, 0.1114], ["Ga", 0.0, 0.0, 0.1114], ["Ga", 0.1667, 0.3333, 0.1114], ["Ga", 0.3333, 0.6667, 0.1114], ["Ga", 0.3333, 0.1667, 0.1114], ["Ga", 0.5, 0.5, 0.1114], ["Ga", 0.6667, 0.8333, 0.1114], ["Ga", 0.5, 0.0, 0.1114], ["Ga", 0.6667, 0.3333, 0.1114], ["Ga", 0.8333, 0.6667, 0.1114], ["Ga", 0.8333, 0.1667, 0.1114], ["N", 0.1667, 0.6667, 0.1251], ["N", 0.3333, 1.0, 0.1251], ["N", 0.1667, 0.1667, 0.1251], ["N", 0.3333, 0.5, 0.1251], ["N", 0.5, 0.8333, 0.1251], ["N", 0.5, 0.3333, 0.1251], ["N", 0.6667, 0.6667, 0.1251], ["N", 0.8333, 1.0, 0.1251], ["N", 0.6667, 0.1667, 0.1251], ["N", 0.8333, 0.5, 0.1251], ["N", 0.0, 0.8333, 0.1251], ["N", 1.0, 0.3333, 0.1251], ["Ga", 0.1667, 0.6667, 0.1671], ["Ga", 0.3333, 1.0, 0.1671], ["Ga", 0.1667, 0.1667, 0.1671], ["Ga", 0.3333, 0.5, 0.1671], ["Ga", 0.5, 0.8333, 0.1671], ["Ga", 0.5, 0.3333, 0.1671], ["Ga", 0.6667, 0.6667, 0.1671], ["Ga", 0.8333, 1.0, 0.1671], ["Ga", 0.6667, 0.1667, 0.1671], ["Ga", 0.8333, 0.5, 0.1671], ["Ga", 0.0, 0.8333, 0.1671], ["Ga", 1.0, 0.3333, 0.1671], ["N", 0.0, 0.5, 0.1808], ["N", 0.1667, 0.8333, 0.1808], ["N", 0.0, 0.0, 0.1808], ["N", 0.1667, 0.3333, 0.1808], ["N", 0.3333, 0.6667, 0.1808], ["N", 0.3333, 0.1667, 0.1808], ["N", 0.5, 0.5, 0.1808], ["N", 0.6667, 0.8333, 0.1808], ["N", 0.5, 0.0, 0.1808], ["N", 0.6667, 0.3333, 0.1808], ["N", 0.8333, 0.6667, 0.1808], ["N", 0.8333, 0.1667, 0.1808], ["Ga", 0.0, 0.5, 0.2228], ["Ga", 0.1667, 0.8333, 0.2228], ["Ga", 0.0, 0.0, 0.2228], ["Ga", 0.1667, 0.3333, 0.2228], ["Ga", 0.3333, 0.6667, 0.2228], ["Ga", 0.3333, 0.1667, 0.2228], ["Ga", 0.5, 0.5, 0.2228], ["Ga", 0.6667, 0.8333, 0.2228], ["Ga", 0.5, 0.0, 0.2228], ["Ga", 0.6667, 0.3333, 0.2228], ["Ga", 0.8333, 0.6667, 0.2228], ["Ga", 0.8333, 0.1667, 0.2228], ["N", 0.1667, 0.6667, 0.2365], ["N", 0.3333, 1.0, 0.2365], ["N", 0.1667, 0.1667, 0.2365], ["N", 0.3333, 0.5, 0.2365], ["N", 0.5, 0.8333, 0.2365], ["N", 0.5, 0.3333, 0.2365], ["N", 0.6667, 0.6667, 0.2365], ["N", 0.8333, 1.0, 0.2365], ["N", 0.6667, 0.1667, 0.2365], ["N", 0.8333, 0.5, 0.2365], ["N", 0.0, 0.8333, 0.2365], ["N", 1.0, 0.3333, 0.2365], ["H", 0.3333, 1.0, 0.2584], ["H", 0.1667, 0.1667, 0.2584], ["H", 0.3333, 0.5, 0.2584], ["H", 0.5, 0.8333, 0.2584], ["H", 0.6667, 0.6667, 0.2584], ["H", 0.6667, 0.1667, 0.2584], ["H", 0.8333, 0.5, 0.2584], ["H", 0.0, 0.8333, 0.2584], ["H", 1.0, 0.3333, 0.2584], ["Ti", 0.9711, 0.76, 0.8354], ["La", 0.0886, 0.5675, 0.8735], ["O", 0.4485, 0.8033, 0.7523], ["N", 0.6205, 0.1163, 0.6934], ["N", 0.0249, 0.9977, 0.6462], ["O", 0.3778, 0.1387, 0.8602], ["Ti", 0.2837, 0.368, 0.7822], ["O", 0.4744, 0.9718, 0.9616], ["O", 0.4764, 0.4696, 0.9617], ["O", 0.113, 0.9458, 0.8447], ["O", 0.1741, 0.6762, 0.6931], ["O", 0.8185, 0.7764, 0.8491], ["Ti", 0.9708, 0.1858, 0.9362], ["Ti", 0.5072, 0.3332, 0.9476], ["Ti", 0.331, 0.1032, 0.7799], ["N", 0.132, 0.9946, 0.7705], ["N", 0.8504, 0.0318, 0.9115], ["O", 0.5073, 0.3696, 0.9116], ["La", 0.6654, 0.713, 0.8045], ["La", 0.3264, 0.8662, 0.7204], ["O", 0.1533, 0.3306, 0.9608], ["La", 0.9756, 0.3678, 0.7547], ["N", 0.0805, 0.2405, 0.7876], ["Ti", 0.0268, 0.7957, 0.7659], ["O", 0.1728, 0.3127, 0.6409], ["O", 0.8918, 0.5764, 0.8516], ["Ti", 0.2005, 0.0277, 0.6579], ["Ti", 0.9993, 0.062, 0.7701], ["La", 0.8596, 0.3854, 0.6768], ["N", 0.2201, 0.1857, 0.6886], ["Ti", 0.6351, 0.4993, 0.6667], ["O", 0.8036, 0.5519, 0.6892], ["La", 0.393, 0.5721, 0.7281], ["O", 0.6526, 0.3262, 0.6441], ["O", 0.8571, 0.6975, 0.9585], ["O", 0.4966, 0.8071, 0.6902], ["N", 0.4412, 0.1331, 0.7444], ["O", 0.6675, 0.307, 0.8253], ["O", 0.5188, 0.4401, 0.8494], ["Ti", 0.3654, 0.2283, 0.717], ["N", 0.3733, 0.5263, 0.8096], ["N", 0.0042, 0.878, 0.9151], ["O", 0.6763, 0.3506, 0.959], ["N", 0.1715, 0.8431, 0.6444], ["La", 0.0044, 0.1732, 0.683], ["O", 0.7086, 0.1156, 0.7579], ["N", 0.3554, 0.3482, 0.7455], ["O", 0.3552, 0.6552, 0.9613], ["N", 0.3562, 0.5791, 0.8737], ["O", 0.8195, 0.4525, 0.7747], ["La", 0.8678, 0.7969, 0.6757], ["La", 0.3075, 0.7058, 0.7951], ["O", 0.4778, 0.8394, 0.9152], ["La", 0.7163, 0.5341, 0.7368], ["O", 0.5186, 0.0237, 0.6417], ["N", 0.3938, 0.017, 0.8078], ["La", 0.665, 0.0766, 0.8091], ["Ti", 0.8933, 0.3983, 0.9392], ["Ti", 0.8136, 0.8706, 0.9313], ["O", 0.6816, 0.7303, 0.9057], ["O", 0.1583, 0.7328, 0.9089], ["Ti", 0.8439, 0.4679, 0.8129], ["Ti", 0.4801, 0.2664, 0.833], ["O", 0.0232, 0.5234, 0.641], ["La", 0.3014, 0.4618, 0.9272], ["Ti", 0.3234, 0.3429, 0.6629], ["N", 0.8555, 0.2313, 0.9589], ["La", 0.346, 0.9462, 0.9152], ["La", 0.5554, 0.8116, 0.8726], ["O", 0.4897, 0.4925, 0.6399], ["Ti", 0.0177, 0.2752, 0.8244], ["Ti", 0.6606, 0.984, 0.6636], ["O", 0.0165, 0.3709, 0.9149], ["O", 0.3344, 0.4916, 0.6821], ["Ti", 0.51, 0.8286, 0.9524], ["N", 0.5078, 0.3338, 0.69], ["O", 0.7649, 0.3516, 0.7258], ["O", 0.3485, 0.179, 0.639], ["O", 0.954, 0.091, 0.7353], ["N", 0.9856, 0.0309, 0.9604], ["N", 0.3672, 0.262, 0.8026], ["Ti", 0.5001, 0.6803, 0.6644], ["O", 0.0059, 0.5405, 0.962], ["O", 0.4036, 0.9156, 0.8676], ["Ti", 0.3472, 0.4537, 0.8467], ["O", 0.3348, 0.6721, 0.6404], ["O", 0.1472, 0.1795, 0.915], ["O", 0.6157, 0.6661, 0.756], ["O", 0.1615, 0.75, 0.7603], ["O", 0.3414, 0.0389, 0.6873], ["O", 0.337, 0.1628, 0.9578], ["Ti", 0.626, 0.1784, 0.7319], ["Ti", 0.5122, 0.1563, 0.6677], ["N", 0.8643, 0.1215, 0.8374], ["N", 0.6794, 0.8477, 0.9611], ["O", 0.8182, 0.936, 0.7822], ["O", 0.1657, 0.7487, 0.8363], ["O", 0.0056, 0.3553, 0.707], ["N", 0.6194, 0.6369, 0.6883], ["O", 0.9159, 0.7602, 0.7343], ["O", 0.2216, 0.5055, 0.7626], ["O", 0.8146, 0.1469, 0.645], ["O", 0.1568, 0.3047, 0.8521], ["La", 0.7089, 0.5599, 0.8854], ["O", 0.8827, 0.5376, 0.9126], ["Ti", 0.0034, 0.7257, 0.9337], ["Ti", 0.1265, 0.0368, 0.94], ["Ti", 0.2951, 0.9512, 0.8422], ["N", 0.9069, 0.6999, 0.7989], ["O", 0.1561, 0.8699, 0.9584], ["O", 0.7828, 0.6361, 0.6395], ["Ti", 0.1814, 0.6836, 0.6554], ["La", 0.6969, 0.9017, 0.7367], ["N", 0.9812, 0.4236, 0.8169], ["La", 0.0063, 0.0547, 0.8714], ["N", 0.6385, 0.8295, 0.6417], ["O", 0.5559, 0.8386, 0.8197], ["O", 0.7858, 0.9679, 0.6895]]}, "structure_after_r2scan": {"lattice_angstrom": [[9.567, 5.524, 0.0], [-9.567, 5.524, 0.0], [0.0, 0.0, 46.628]], "sites_fractional": [["Ga", 0.0006, 0.4994, 0.601], ["Ga", 0.1642, 0.8325, 0.603], ["Ga", 0.0016, 0.9959, 0.6053], ["Ga", 0.1658, 0.3282, 0.6016], ["Ga", 0.3352, 0.6658, 0.6002], ["Ga", 0.3349, 0.1664, 0.5984], ["Ga", 0.4998, 0.4981, 0.5999], ["Ga", 0.6646, 0.8306, 0.6018], ["Ga", 0.4989, 0.998, 0.6016], ["Ga", 0.6654, 0.3293, 0.6034], ["Ga", 0.8275, 0.6612, 0.6016], ["Ga", 0.8307, 0.1603, 0.604], ["N", 0.1672, 0.6666, 0.5878], ["N", 0.3328, 0.9973, 0.5876], ["N", 0.1646, 0.1619, 0.5876], ["N", 0.3313, 0.4964, 0.5877], ["N", 0.4995, 0.8337, 0.5873], ["N", 0.5034, 0.3331, 0.5874], ["N", 0.6637, 0.6652, 0.5871], ["N", 0.8357, 0.9978, 0.5894], ["N", 0.668, 0.1653, 0.5887], ["N", 0.8312, 0.495, 0.5885], ["N", 0.9961, 0.8285, 0.5887], ["N", 0.9975, 0.3286, 0.5895], ["Ga", 0.1668, 0.6675, 0.5461], ["Ga", 0.3332, 0.9987, 0.5459], ["Ga", 0.1652, 0.1653, 0.5461], ["Ga", 0.3328, 0.4994, 0.5458], ["Ga", 0.5003, 0.8339, 0.5458], ["Ga", 0.5013, 0.3337, 0.5457], ["Ga", 0.6667, 0.6672, 0.5457], ["Ga", 0.8345, 0.0, 0.5471], ["Ga", 0.6674, 0.1669, 0.5467], ["Ga", 0.8326, 0.4993, 0.5465], ["Ga", 0.9996, 0.8333, 0.5468], ["Ga", 0.9992, 0.3322, 0.5467], ["N", 0.0, 0.5, 0.5323], ["N", 0.1667, 0.8333, 0.5323], ["N", 0.0, 0.0, 0.5323], ["N", 0.1667, 0.3333, 0.5323], ["N", 0.3333, 0.6667, 0.5323], ["N", 0.3333, 0.1667, 0.5323], ["N", 0.5, 0.5, 0.5323], ["N", 0.6667, 0.8333, 0.5323], ["N", 0.5, 0.0, 0.5323], ["N", 0.6667, 0.3333, 0.5323], ["N", 0.8333, 0.6667, 0.5323], ["N", 0.8333, 0.1667, 0.5323], ["Ga", 0.0, 0.5, 0.4903], ["Ga", 0.1667, 0.8333, 0.4903], ["Ga", 0.0, 0.0, 0.4903], ["Ga", 0.1667, 0.3333, 0.4903], ["Ga", 0.3333, 0.6667, 0.4903], ["Ga", 0.3333, 0.1667, 0.4903], ["Ga", 0.5, 0.5, 0.4903], ["Ga", 0.6667, 0.8333, 0.4903], ["Ga", 0.5, 0.0, 0.4903], ["Ga", 0.6667, 0.3333, 0.4903], ["Ga", 0.8333, 0.6667, 0.4903], ["Ga", 0.8333, 0.1667, 0.4903], ["N", 0.1667, 0.6667, 0.4766], ["N", 0.3333, 1.0, 0.4766], ["N", 0.1667, 0.1667, 0.4766], ["N", 0.3333, 0.5, 0.4766], ["N", 0.5, 0.8333, 0.4766], ["N", 0.5, 0.3333, 0.4766], ["N", 0.6667, 0.6667, 0.4766], ["N", 0.8333, 1.0, 0.4766], ["N", 0.6667, 0.1667, 0.4766], ["N", 0.8333, 0.5, 0.4766], ["N", 0.0, 0.8333, 0.4766], ["N", 1.0, 0.3333, 0.4766], ["Ga", 0.1667, 0.6667, 0.4346], ["Ga", 0.3333, 1.0, 0.4346], ["Ga", 0.1667, 0.1667, 0.4346], ["Ga", 0.3333, 0.5, 0.4346], ["Ga", 0.5, 0.8333, 0.4346], ["Ga", 0.5, 0.3333, 0.4346], ["Ga", 0.6667, 0.6667, 0.4346], ["Ga", 0.8333, 1.0, 0.4346], ["Ga", 0.6667, 0.1667, 0.4346], ["Ga", 0.8333, 0.5, 0.4346], ["Ga", 0.0, 0.8333, 0.4346], ["Ga", 1.0, 0.3333, 0.4346], ["N", 0.0, 0.5, 0.4209], ["N", 0.1667, 0.8333, 0.4209], ["N", 0.0, 0.0, 0.4209], ["N", 0.1667, 0.3333, 0.4209], ["N", 0.3333, 0.6667, 0.4209], ["N", 0.3333, 0.1667, 0.4209], ["N", 0.5, 0.5, 0.4209], ["N", 0.6667, 0.8333, 0.4209], ["N", 0.5, 0.0, 0.4209], ["N", 0.6667, 0.3333, 0.4209], ["N", 0.8333, 0.6667, 0.4209], ["N", 0.8333, 0.1667, 0.4209], ["Ga", 0.0, 0.5, 0.3789], ["Ga", 0.1667, 0.8333, 0.3789], ["Ga", 0.0, 0.0, 0.3789], ["Ga", 0.1667, 0.3333, 0.3789], ["Ga", 0.3333, 0.6667, 0.3789], ["Ga", 0.3333, 0.1667, 0.3789], ["Ga", 0.5, 0.5, 0.3789], ["Ga", 0.6667, 0.8333, 0.3789], ["Ga", 0.5, 0.0, 0.3789], ["Ga", 0.6667, 0.3333, 0.3789], ["Ga", 0.8333, 0.6667, 0.3789], ["Ga", 0.8333, 0.1667, 0.3789], ["N", 0.1667, 0.6667, 0.3652], ["N", 0.3333, 1.0, 0.3652], ["N", 0.1667, 0.1667, 0.3652], ["N", 0.3333, 0.5, 0.3652], ["N", 0.5, 0.8333, 0.3652], ["N", 0.5, 0.3333, 0.3652], ["N", 0.6667, 0.6667, 0.3652], ["N", 0.8333, 1.0, 0.3652], ["N", 0.6667, 0.1667, 0.3652], ["N", 0.8333, 0.5, 0.3652], ["N", 0.0, 0.8333, 0.3652], ["N", 1.0, 0.3333, 0.3652], ["H", 0.3333, 1.0, 0.3433], ["H", 0.1667, 0.1667, 0.3433], ["H", 0.3333, 0.5, 0.3433], ["H", 0.5, 0.8333, 0.3433], ["H", 0.6667, 0.6667, 0.3433], ["H", 0.6667, 0.1667, 0.3433], ["H", 0.8333, 0.5, 0.3433], ["H", 0.0, 0.8333, 0.3433], ["H", 1.0, 0.3333, 0.3433], ["Ga", 0.0038, 0.5052, 0.0013], ["Ga", 0.1662, 0.8393, 0.9985], ["Ga", 0.9967, 0.0041, 0.0004], ["Ga", 0.1638, 0.3328, 0.0001], ["Ga", 0.3325, 0.6632, 0.0009], ["Ga", 0.3316, 0.1656, 1.0], ["Ga", 0.4991, 0.5019, 0.0007], ["Ga", 0.6748, 0.8377, 0.0009], ["Ga", 0.4985, 0.0021, 0.0006], ["Ga", 0.6732, 0.3367, 0.0001], ["Ga", 0.8358, 0.6709, 0.9978], ["Ga", 0.8348, 0.1736, 0.9978], ["N", 0.1707, 0.6744, 0.0131], ["N", 0.3322, 0.0014, 0.0137], ["N", 0.1683, 0.1681, 0.0138], ["N", 0.332, 0.4981, 0.0144], ["N", 0.5011, 0.8339, 0.0135], ["N", 0.5015, 0.3328, 0.0128], ["N", 0.6685, 0.666, 0.0134], ["N", 0.8347, 0.0087, 0.0145], ["N", 0.6664, 0.1679, 0.0133], ["N", 0.8353, 0.5049, 0.0135], ["N", 0.9998, 0.8369, 0.0134], ["N", 0.0008, 0.3378, 0.0143], ["Ga", 0.1674, 0.6684, 0.0554], ["Ga", 0.3327, 0.9999, 0.0556], ["Ga", 0.1669, 0.1669, 0.0556], ["Ga", 0.3328, 0.4993, 0.0559], ["Ga", 0.5004, 0.8334, 0.0555], ["Ga", 0.5002, 0.3328, 0.0553], ["Ga", 0.6676, 0.6665, 0.0554], ["Ga", 0.8338, 0.002, 0.0558], ["Ga", 0.6673, 0.1668, 0.0553], ["Ga", 0.8334, 0.5012, 0.0554], ["Ga", 0.9998, 0.8336, 0.0552], ["Ga", 0.9998, 0.3334, 0.0557], ["N", 0.0, 0.5, 0.0694], ["N", 0.1667, 0.8333, 0.0694], ["N", 0.0, 0.0, 0.0694], ["N", 0.1667, 0.3333, 0.0694], ["N", 0.3333, 0.6667, 0.0694], ["N", 0.3333, 0.1667, 0.0694], ["N", 0.5, 0.5, 0.0694], ["N", 0.6667, 0.8333, 0.0694], ["N", 0.5, 0.0, 0.0694], ["N", 0.6667, 0.3333, 0.0694], ["N", 0.8333, 0.6667, 0.0694], ["N", 0.8333, 0.1667, 0.0694], ["Ga", 0.0, 0.5, 0.1114], ["Ga", 0.1667, 0.8333, 0.1114], ["Ga", 0.0, 0.0, 0.1114], ["Ga", 0.1667, 0.3333, 0.1114], ["Ga", 0.3333, 0.6667, 0.1114], ["Ga", 0.3333, 0.1667, 0.1114], ["Ga", 0.5, 0.5, 0.1114], ["Ga", 0.6667, 0.8333, 0.1114], ["Ga", 0.5, 0.0, 0.1114], ["Ga", 0.6667, 0.3333, 0.1114], ["Ga", 0.8333, 0.6667, 0.1114], ["Ga", 0.8333, 0.1667, 0.1114], ["N", 0.1667, 0.6667, 0.1251], ["N", 0.3333, 1.0, 0.1251], ["N", 0.1667, 0.1667, 0.1251], ["N", 0.3333, 0.5, 0.1251], ["N", 0.5, 0.8333, 0.1251], ["N", 0.5, 0.3333, 0.1251], ["N", 0.6667, 0.6667, 0.1251], ["N", 0.8333, 1.0, 0.1251], ["N", 0.6667, 0.1667, 0.1251], ["N", 0.8333, 0.5, 0.1251], ["N", 0.0, 0.8333, 0.1251], ["N", 1.0, 0.3333, 0.1251], ["Ga", 0.1667, 0.6667, 0.1671], ["Ga", 0.3333, 1.0, 0.1671], ["Ga", 0.1667, 0.1667, 0.1671], ["Ga", 0.3333, 0.5, 0.1671], ["Ga", 0.5, 0.8333, 0.1671], ["Ga", 0.5, 0.3333, 0.1671], ["Ga", 0.6667, 0.6667, 0.1671], ["Ga", 0.8333, 1.0, 0.1671], ["Ga", 0.6667, 0.1667, 0.1671], ["Ga", 0.8333, 0.5, 0.1671], ["Ga", 0.0, 0.8333, 0.1671], ["Ga", 1.0, 0.3333, 0.1671], ["N", 0.0, 0.5, 0.1808], ["N", 0.1667, 0.8333, 0.1808], ["N", 0.0, 0.0, 0.1808], ["N", 0.1667, 0.3333, 0.1808], ["N", 0.3333, 0.6667, 0.1808], ["N", 0.3333, 0.1667, 0.1808], ["N", 0.5, 0.5, 0.1808], ["N", 0.6667, 0.8333, 0.1808], ["N", 0.5, 0.0, 0.1808], ["N", 0.6667, 0.3333, 0.1808], ["N", 0.8333, 0.6667, 0.1808], ["N", 0.8333, 0.1667, 0.1808], ["Ga", 0.0, 0.5, 0.2228], ["Ga", 0.1667, 0.8333, 0.2228], ["Ga", 0.0, 0.0, 0.2228], ["Ga", 0.1667, 0.3333, 0.2228], ["Ga", 0.3333, 0.6667, 0.2228], ["Ga", 0.3333, 0.1667, 0.2228], ["Ga", 0.5, 0.5, 0.2228], ["Ga", 0.6667, 0.8333, 0.2228], ["Ga", 0.5, 0.0, 0.2228], ["Ga", 0.6667, 0.3333, 0.2228], ["Ga", 0.8333, 0.6667, 0.2228], ["Ga", 0.8333, 0.1667, 0.2228], ["N", 0.1667, 0.6667, 0.2365], ["N", 0.3333, 1.0, 0.2365], ["N", 0.1667, 0.1667, 0.2365], ["N", 0.3333, 0.5, 0.2365], ["N", 0.5, 0.8333, 0.2365], ["N", 0.5, 0.3333, 0.2365], ["N", 0.6667, 0.6667, 0.2365], ["N", 0.8333, 1.0, 0.2365], ["N", 0.6667, 0.1667, 0.2365], ["N", 0.8333, 0.5, 0.2365], ["N", 0.0, 0.8333, 0.2365], ["N", 1.0, 0.3333, 0.2365], ["H", 0.3333, 1.0, 0.2584], ["H", 0.1667, 0.1667, 0.2584], ["H", 0.3333, 0.5, 0.2584], ["H", 0.5, 0.8333, 0.2584], ["H", 0.6667, 0.6667, 0.2584], ["H", 0.6667, 0.1667, 0.2584], ["H", 0.8333, 0.5, 0.2584], ["H", 0.0, 0.8333, 0.2584], ["H", 1.0, 0.3333, 0.2584], ["Ti", 0.971, 0.7429, 0.8344], ["La", 0.0905, 0.5598, 0.8742], ["O", 0.4506, 0.7882, 0.7523], ["N", 0.6199, 0.1048, 0.6933], ["N", 0.0259, 0.9899, 0.646], ["O", 0.3789, 0.1185, 0.8604], ["Ti", 0.2817, 0.3543, 0.7826], ["O", 0.4767, 0.9724, 0.9612], ["O", 0.4788, 0.4676, 0.9612], ["O", 0.1107, 0.9287, 0.8444], ["O", 0.169, 0.6702, 0.6927], ["O", 0.8171, 0.7583, 0.8486], ["Ti", 0.9686, 0.1759, 0.9357], ["Ti", 0.5079, 0.3285, 0.9476], ["Ti", 0.3328, 0.0896, 0.7797], ["N", 0.1336, 0.9829, 0.7703], ["N", 0.8484, 0.0227, 0.9118], ["O", 0.5096, 0.359, 0.9113], ["La", 0.6684, 0.6999, 0.8046], ["La", 0.3298, 0.8548, 0.7204], ["O", 0.1518, 0.3246, 0.9611], ["La", 0.9741, 0.3492, 0.755], ["N", 0.0804, 0.2263, 0.7879], ["Ti", 0.0301, 0.7848, 0.7651], ["O", 0.1742, 0.3073, 0.6408], ["O", 0.8894, 0.5584, 0.851], ["Ti", 0.2014, 0.024, 0.6583], ["Ti", 0.9994, 0.0485, 0.7704], ["La", 0.859, 0.3775, 0.6772], ["N", 0.2201, 0.1752, 0.6881], ["Ti", 0.6349, 0.4935, 0.6672], ["O", 0.8014, 0.5433, 0.6893], ["La", 0.3964, 0.5574, 0.7286], ["O", 0.6519, 0.3184, 0.644], ["O", 0.8596, 0.6962, 0.9584], ["O", 0.4943, 0.7994, 0.6905], ["N", 0.4423, 0.1214, 0.7439], ["O", 0.6642, 0.2887, 0.8251], ["O", 0.5155, 0.4252, 0.8501], ["Ti", 0.3657, 0.2166, 0.717], ["N", 0.3662, 0.5075, 0.8108], ["N", 0.0103, 0.8736, 0.9146], ["O", 0.6769, 0.3471, 0.9593], ["N", 0.1758, 0.839, 0.644], ["La", 0.0047, 0.1649, 0.6835], ["O", 0.7087, 0.1019, 0.7576], ["N", 0.3544, 0.3331, 0.7456], ["O", 0.357, 0.6553, 0.9613], ["N", 0.3462, 0.5614, 0.8748], ["O", 0.8213, 0.4361, 0.7749], ["La", 0.87, 0.7881, 0.6768], ["La", 0.3051, 0.6889, 0.7951], ["O", 0.486, 0.842, 0.9146], ["La", 0.7211, 0.5237, 0.7377], ["O", 0.5194, 0.0178, 0.6415], ["N", 0.3894, 0.9959, 0.8065], ["La", 0.6629, 0.0582, 0.8091], ["Ti", 0.895, 0.3927, 0.9389], ["Ti", 0.814, 0.8624, 0.9318], ["O", 0.6878, 0.7235, 0.9054], ["O", 0.1616, 0.7281, 0.9096], ["Ti", 0.8431, 0.4488, 0.8134], ["Ti", 0.48, 0.2528, 0.8336], ["O", 0.0201, 0.5178, 0.6408], ["La", 0.2981, 0.4568, 0.9275], ["Ti", 0.3233, 0.3369, 0.6629], ["N", 0.8537, 0.2236, 0.9583], ["La", 0.3497, 0.9445, 0.9126], ["La", 0.5527, 0.7949, 0.8722], ["O", 0.4884, 0.484, 0.6401], ["Ti", 0.0182, 0.258, 0.8251], ["Ti", 0.6625, 0.979, 0.6636], ["O", 0.0164, 0.364, 0.9147], ["O", 0.3338, 0.4846, 0.6821], ["Ti", 0.5114, 0.8288, 0.9518], ["N", 0.5062, 0.3247, 0.6898], ["O", 0.765, 0.3398, 0.7256], ["O", 0.3472, 0.1703, 0.6387], ["O", 0.9562, 0.0829, 0.7357], ["N", 0.9839, 0.0234, 0.9601], ["N", 0.3723, 0.2488, 0.8023], ["Ti", 0.497, 0.6745, 0.6649], ["O", 0.0075, 0.5346, 0.962], ["O", 0.3971, 0.8922, 0.8664], ["Ti", 0.3423, 0.4363, 0.848], ["O", 0.3324, 0.6641, 0.6401], ["O", 0.144, 0.1713, 0.9153], ["O", 0.6164, 0.6502, 0.7561], ["O", 0.1618, 0.7356, 0.7593], ["O", 0.3418, 0.0299, 0.6873], ["O", 0.3364, 0.1607, 0.9581], ["Ti", 0.6268, 0.1662, 0.732], ["Ti", 0.5121, 0.1471, 0.6677], ["N", 0.8643, 0.1026, 0.837], ["N", 0.6787, 0.843, 0.9609], ["O", 0.8167, 0.9193, 0.7815], ["O", 0.1614, 0.732, 0.8351], ["O", 0.0056, 0.3466, 0.7069], ["N", 0.6202, 0.6318, 0.6883], ["O", 0.9185, 0.7531, 0.7336], ["O", 0.2229, 0.487, 0.7631], ["O", 0.8146, 0.1401, 0.6448], ["O", 0.1561, 0.2821, 0.8522], ["La", 0.7108, 0.5502, 0.8849], ["O", 0.8865, 0.5323, 0.9126], ["Ti", 0.0075, 0.7217, 0.9337], ["Ti", 0.1275, 0.0308, 0.94], ["Ti", 0.2918, 0.9348, 0.8411], ["N", 0.9074, 0.6876, 0.7977], ["O", 0.157, 0.8675, 0.9585], ["O", 0.7831, 0.6311, 0.6398], ["Ti", 0.1797, 0.6774, 0.6553], ["La", 0.698, 0.8877, 0.7365], ["N", 0.9821, 0.4074, 0.8171], ["La", 0.0022, 0.0344, 0.8715], ["N", 0.6343, 0.8216, 0.6417], ["O", 0.5552, 0.8217, 0.82], ["O", 0.7855, 0.9597, 0.6893]]}, "definitions": "The barrier for holes is the channel's valence edge less the insulator's, and that for electrons is the insulator's conduction edge less the channel's. By our own rule, the glass's valence edge passes over one filled level for every 20 anions, which in oxides usually puts it 0.2 to 0.7 eV under the highest, and with nitrogen can put it further. Its conduction edge passes over up to as many empty levels that are spread over fewer than ten atoms.", "run_times": ["r²SCAN and HSE06 on the channel's crystal (4 atoms): 11 s on 16 vCPUs (Intel Xeon).", "melt, quench and vibrations of the glass with PET-MAD, 6 runs (103 atoms): 1,806 to 2,824 s each on 4 vCPUs (AMD EPYC).", "r²SCAN relaxation of the glass in the DFT code, 6 runs (103 atoms): 212 to 596 s each on 16 vCPUs (AMD EPYC, Intel Xeon).", "levels of the glass in the DFT code, once with HSE06 and twice with dielectric-dependent PBE0, 6 runs (103 atoms): 296 to 743 s each on 16 vCPUs (AMD EPYC, Intel Xeon).", "melt and quench of the insulator on the channel with PET-MAD, 10 runs (286 atoms): 671 to 1,709 s each on 16 vCPUs (AMD EPYC, Intel Xeon).", "r²SCAN relaxation of the stack in the DFT code, 10 runs (376 atoms): 395 to 1,137 s each on 16 vCPUs (AMD EPYC, Intel Xeon)."]}